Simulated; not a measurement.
{"formula": "La2NiPt4Ga3", "space_group": "P-4m2", "property": "relaxed structure and formation energy", "method": {"name": "r²SCAN", "program": "our DFT code", "known_error": "On alloys and other crystals with few anions or none in our tests, it missed measured formation enthalpies by 0.05 eV per atom and volumes by 1.5% on average. Its competing phases and elements may have used any of our builds. Put on one zero, their energies agreed within 0.13 meV per atom in nine of ten, but about one magnetic run in fifty ended in another state."}, "notes": ["A learned potential took the relaxation's first steps, and DFT finished it. No distortion of lower symmetry was looked for, except any that an order of spins or orbitals brings, so the crystal may be unstable against one.", "The values with spin–orbit coupling rest on a further run, with no atom moved. All the others leave it out. In our tests on six compounds, our DFT code and VASP differed by 0.01 eV per atom on average in the coupling's effect on the formation energy.", "The hull is built from a list of measured and predicted phases of these elements, in the same method. Most of those were relaxed by a learned potential and then loosely by DFT, which in a few left the potential's cell as it was.", "In our tests the cohesive energies of 22 transition metals missed by 0.4 eV per atom on average, and a compound carries its elements' errors in proportion.", "The states at the Fermi level are averaged over about 0.1 eV.", "A label such as Pt1 counts that element's sites, in the structure's order.", "The formation energy is relative to double hcp La, ferromagnetic fcc Ni, fcc Pt and α-Ga.", "Our list of phases has no other structure of this formula, so none was compared."], "structure": {"cell": {"a": 4.175, "c": 10.853}, "sites": [["La", "2g", 0, 0.5, 0.2391], ["Ni", "1a", 0, 0, 0], ["Pt", "1c", 0.5, 0.5, 0.5], ["Pt", "1d", 0, 0, 0.5], ["Pt", "2g", 0, 0.5, 0.864], ["Ga", "1b", 0.5, 0.5, 0], ["Ga", "2g", 0, 0.5, 0.632]], "relaxed_in": "r²SCAN", "before_relaxation": {"source": "a calculated one from the Alexandria database", "space_group": "P-4m2", "cell": {"a": 4.194, "c": 10.981}, "sites": [["La", "2g", 0, 0.5, 0.2372], ["Ni", "1a", 0, 0, 0], ["Pt", "1c", 0.5, 0.5, 0.5], ["Pt", "1d", 0, 0, 0.5], ["Pt", "2g", 0, 0.5, 0.8626], ["Ga", "1b", 0.5, 0.5, 0], ["Ga", "2g", 0, 0.5, 0.6327]]}}, "values": {"formation_energy_eV_per_atom": -0.957, "energy_above_hull_meV_per_atom": 36, "cohesive_energy_eV_per_atom": 5.33, "band_gap_eV": 0.0, "states_at_fermi_level_per_eV_per_atom": 0.51, "unenhanced_sommerfeld_coefficient_mJ_per_K2_per_mol_of_atoms": 1.21, "density_g_per_cm3": 11.64, "volume_Å3_per_atom": 18.92, "magnetic_order": "none", "formation_energy_with_spin_orbit_eV_per_atom": -0.942, "band_gap_with_spin_orbit_eV": 0.0, "states_at_fermi_level_with_spin_orbit_per_eV_per_atom": 0.52, "dimensions_of_bonding": 3, "is_polar": false, "nearest_neighbours_Å": {"Pt–Ga": 2.52, "Ni–Pt": 2.56, "La–Pt": 3.16}, "neighbours": {"La": "8 Pt (4 at 3.16 and 4 at 3.52 Å), 6 Ga (4 at 3.27 and 2 at 3.33 Å) and 2 Ni at 3.33 Å", "Ni": "4 Pt at 2.56 Å, 4 Ga at 2.95 Å and 4 La at 3.33 Å [distorted cuboctahedron]", "Pt1 and Pt2": "4 Ga at 2.53 Å, 4 Pt at 2.95 Å and 4 La at 3.52 Å [distorted cuboctahedron]", "Pt3": "3 Ga (1 at 2.52 and 2 at 2.56 Å), 2 Ni at 2.56 Å and 4 La at 3.16 Å", "Ga1": "4 Pt at 2.56 Å, 4 Ni at 2.95 Å and 4 La at 3.33 Å [distorted cuboctahedron]", "Ga2": "5 Pt (1 at 2.52 and 4 at 2.53 Å) and 4 La at 3.27 Å"}, "lowest_mixture_of_other_formulas": [{"formula": "LaPt2Ga", "space_group": "Pnma", "share_of_atoms": 0.533, "formation_energy_eV_per_atom": -1.121, "structure_is_from": "Alexandria"}, {"formula": "LaPt2Ga2", "space_group": "P4/nmm", "share_of_atoms": 0.333, "formation_energy_eV_per_atom": -1.074, "structure_is_by_analogy": true}, {"formula": "Ni3Ga", "space_group": "Pm-3m", "share_of_atoms": 0.133, "formation_energy_eV_per_atom": -0.278, "structure_is_from": "the Materials Project"}], "energy_above_that_mixture_meV_per_atom": 36}, "notes_on_the_results": {"notes": ["No lower state came from starting with parallel or opposed spins."]}, "run_times": {"relaxation_and_ground_state": ["The learned potential PET-OMat, first guess at the structure, which DFT may not use (10 atoms): 8 s on 4 vCPUs (AMD EPYC).", "Our DFT code, r²SCAN single point, 8 runs (10 atoms): from 13 s (196 k-points, light settings) to 30 s (196 k-points, spin-polarised, light settings) on 4 vCPUs (AMD EPYC), summing to 2.8 min.", "Our DFT code, r²SCAN single point, 3 runs (20 atoms, spin-polarised, light settings): from 20 s (98 k-points) to 38 s (128 k-points) on 16 vCPUs (AMD EPYC), summing to 83 s.", "Our DFT code, r²SCAN relaxation (10 atoms, 196 k-points, 5 steps): 30 s on 4 vCPUs (AMD EPYC).", "Our DFT code, r²SCAN single point with band energies (10 atoms, 256 k-points, bands at 115 k-points): 15 s on 16 vCPUs (AMD EPYC).", "Our DFT code, r²SCAN single point with density of states (10 atoms, 147 k-points, 1,176-point k-mesh for the density of states): 29 s on 4 vCPUs (AMD EPYC).", "Our DFT code, r²SCAN+SOC single point with density of states (10 atoms, 147 k-points, 1,176-point k-mesh for the density of states): 42 s on 16 vCPUs (AMD EPYC).", "Together these used 53 vCPU-minutes."]}}